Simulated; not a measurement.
{"formula": "MoPd3", "space_group": "I4/mmm", "property": "electric field gradients and quadrupole couplings", "method": {"name": "r²SCAN", "program": "our DFT code", "known_error": "In our tests on 74 crystals, none a known magnet or with a U, 83 quadrupole couplings lay typically 10% from the measured ones, but small ones can be far off, and in four salts with nearly degenerate d orbitals Fe's Mössbauer splittings were mostly 1.6 to 3 times too large."}, "notes": ["The gradients are for atoms at rest. Vzz is the tensor's principal value of largest size. A coupling is the size of eQVzz/h, for the isotope's tabulated quadrupole moment Q (Stone, IAEA, INDC(NDS)-0833, 2021). A site's number counts its element's sites in the structure's order.", "The gradients are those of the magnetic state, whose order, uneven filling of the orbitals or slight distortion can give a site a gradient or an asymmetry that the structure's symmetry forbids. Where it makes a site's atoms differ, the largest is given. An NQR line leaves out the hyperfine field of that order, which would split it."], "caution": "Some of these results are doubtful; see the notes after them.", "values": {"sites": {"Mo": {"Vzz_1e21_V_per_m2": 1.83, "asymmetry": 0.0, "Vzz_axis": "along c", "isotope": "95Mo", "quadrupole_coupling_size_MHz": 0.971, "highest_NQR_line_MHz": 0.291}, "Pd1": {"Vzz_1e21_V_per_m2": -6.5, "asymmetry": 0.0, "isotope": "105Pd", "quadrupole_coupling_size_MHz": 104, "highest_NQR_line_MHz": 31.1}, "Pd2": {"Vzz_1e21_V_per_m2": 1.4, "asymmetry": 0.0, "isotope": "105Pd", "quadrupole_coupling_size_MHz": 22.4, "highest_NQR_line_MHz": 6.72}}}, "structure": {"cell": {"a": 3.856, "c": 7.969}, "sites": [["Mo", "2a", 0, 0, 0], ["Pd", "2b", 0, 0, 0.5], ["Pd", "4d", 0, 0.5, 0.25]], "relaxed_in": "r²SCAN", "starting_structure": "a calculated one from the Alexandria database"}, "ground_state": {"method": "r²SCAN", "program": "our DFT code", "energy_above_hull_meV_per_atom": 55, "magnetic_order": "ferromagnetic"}, "notes_on_the_results": {"notes": ["By Löwdin's projections, Mo's d orbitals hold 5.12 electrons, and dxy + dx²−y² − (dxz + dyz)/2 − dz² is +0.15, with z along the axis of Vzz. These counts move charge from anions to cations, so they compare only between sites with like neighbours, and to about 0.03 electron. A positive imbalance makes Vzz more positive, but uneven p orbitals, which aren't counted, often outweigh it.", "The gradient at Pd1 and Pd2 is what is left of large parts that cancel. In our repeats of gradients over 0.3 × 10²¹ V/m² that passed our other checks, our DFT code's and VASP's sizes differed by over a quarter at 3 of 36 sites of Pd and 12 of 55 of Pt.", "At Pd1 and Pd2, a coarser mesh of k-points may change the gradient by up to a quarter, or by 0.04 × 10²¹ V/m² where it is small.", "The remaining notes are on the crystal's structure and ground state.", "Another structure of this formula, one built by analogy with a form of MoNi₃, in space group Pmmn, lies 15 meV per atom below the crystal.", "DFT often gives a metal weak moments that the real one lacks, so this one's may not be real."]}, "run_times": {"this_property": ["Our DFT code, r²SCAN single point with electric field gradients, 2 runs (4 atoms, spin-polarised): 38 s (18,000 k-points) and 59 s (6,615 k-points) on 16 vCPUs.", "Our DFT code, r²SCAN single point (4 atoms, 3,456 k-points, spin-polarised): 2.4 min on 4 vCPUs (Intel Xeon).", "Together these used 35 vCPU-minutes."]}}